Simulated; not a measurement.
{"title": "Selective deposition: the packing of a layer of benzaldehyde on bare Cu(111)", "series": [{"series": "Selective deposition: a layer of benzaldehyde on each surface", "what_changes": "the surface"}, {"series": "Selective deposition: a layer of each inhibitor on bare Cu(111)", "what_changes": "the inhibitor"}], "layer": "a layer of C₇H₅O from benzaldehyde, held by C–Cu and O–Cu bonds", "equation": "benzaldehyde → C₇H₅O* + ½ H₂", "notation": "A star marks what is bound to the surface.", "method": {"slab": "The slab was cut from the bulk crystal, with 4 atomic layers. The lowest 2 are held at the bulk's places. Its pattern was then repeated in a wider cell. For this record DFT relaxed all but the 54 held atoms of the slab's 108 (Cu₁₀₈), in a periodic cell of 13.08 by 13.08 Å at 120° (1.48 nm²) that is 27.5 Å high.", "dft": "Plane-wave PAW DFT, with a cutoff of 540 eV (around which the plane waves fade out), a 2×2 mesh of k-points shifted from Γ by 0.5 and 0.5 of a step, Gaussian smearing of 0.2 eV and a dipole correction. Each gas is one molecule in a box, at the same cutoff. Structures were converged on r²SCAN+rVV10's own forces, nearly always to 0.04 eV/Å, and to 0.1 unless a doubt says otherwise, by our optimiser, in which a learned potential only chooses the next point. Each energy is then a single point with a search for lower electronic states, magnetic ones included. The values in optB88-vdW, rev-vdW-DF2 and RPBE are such single points on r²SCAN+rVV10's structures, and not those methods' own minima or saddles. RPBE has no dispersion term, so can put a state that dispersion binds, as it does a large adsorbed molecule, far too high.", "form": "Its form is the product of a first reaction on the clean face: scission of one of its C–H bonds. The hydrogen that it leaves on the face is taken to go as H₂, with no barrier calculated. The fragment may well go on to lose more, which this layer leaves out.", "search": "Molecules were added one at a time, from 789 starts in all, which the potential PET-MAD (PET-MAD-S 1.6, learned from r²SCAN without spin), with D3(BJ) added, relaxed and ranked. The molecules could change their sites, and evenly spaced starts were tried too. The best were also annealed from 450 K with a second learned potential. At each listed coverage DFT took a few steps from the best few of each search, and relaxed the lowest. A lower packing may exist."}, "known_errors": ["This method's transition states missed our check against measurements: r²SCAN+rVV10 put 18 of 19, mostly of small molecules on silicon and metals, lower against the gas than experiments do, and was off by 0.38 eV on average (76% of their mean size, or 3.7 decades in a rate at 250 °C), and rev-vdW-DF2 by 0.30 eV (59%). A second check judged r²SCAN+rVV10's mean errors by pass marks that we fixed beforehand. Its measurements are mostly of small molecules, and its desorptions mostly of weakly bound ones, near 200 K. The 55 free-energy barriers to desorption from metals were 22% off, mostly too high, which passes, but is no better than guessing one value for all (rev-vdW-DF2 was 30% off, mostly too low, and misses). Without Au and Ag r²SCAN+rVV10's error is 32%, which would miss. The 31 on bare oxides and graphite were 18% off, which passes (rev-vdW-DF2 was 29% off, and misses). The 20 prefactors of desorption were 1.5 decades off, mostly too high, which only just passes, but is no better than guessing one value for all. The 16 free-energy barriers to a first reaction on metals were 26% off, mostly too low, which misses (rev-vdW-DF2 was 26% off, mostly too low, and misses). The 14 free-energy barriers to a layer's decomposition on metals were 51% off, mostly too high, which misses, and is no better than guessing one value for all (rev-vdW-DF2 was 50% off, and misses). The worst was four times too high, in a perfect layer that left its fragments no free site, and 3 more layers gave no value. The 10 chances that a precursor reacts at a collision were 4.2 decades off, too high in 8, which misses, and is no better than guessing one value for all (rev-vdW-DF2 was 4.0 decades off, too high in 8, and misses). About half of those references are our estimates from the dose that saturates a face, whereas the calculation is for its best site. The 12 chances that H₂ or CH₄ reacts at a collision with a metal were 1.6 decades off, too high in 12, which passes (rev-vdW-DF2 was 1.0 decades off, too high in 10, and passes). The 43 full layers' densities were 27% off, which misses. On metals the outcome was right for 42 of 43 molecules that react on heating, and 18 of 27 that leave whole, which misses. Another 5 of its slowest cases hadn't ended. No rate was checked for a precursor of Mo, Ru or Hf, on a native oxide, or for any precursor on a layer.", "Of 30 random early layers that were searched again, twice as hard and from another seed, 28 (nine on conductors) were compared in r²SCAN+rVV10, as the other two had since been given another form. The full layer's count changed in 10 (36%), by one molecule in seven and by two in three, so its density is rough. At the same coverage the mean energy of adding moved by 0.05 eV on average (4% of its mean size), either way. The first molecule's moved by over 0.1 eV in five, and by 0.69 eV (32%) at most.", "Every molecule takes one form, that of the first on the clean face, and counts only if it lies about as close to the face as that. Later reactions, such as further bonds to the face or cross-links, are left out, as are the barriers to adding each molecule. The cell holds a whole number of molecules, so the density comes in steps of 0.67 per nm². A real layer has disorder and gaps that so small a cell can't show.", "Energies are electronic ones, extrapolated to no smearing, with no zero-point, thermal or entropy terms and no spin–orbit coupling. They hold for this slab and coverage, and the slab's size wasn't varied for this case.", "These are calculated steps on ideal slabs, and no forecast of whether or where a film grows, even where the methods agree. A rule that we built on such steps called 22 of 50 published cases of selective deposition rightly (44%), where always saying “no selectivity” gets 25."], "coverages": {"about": "An energy of adding is the equation's, for each molecule that was added since the row before, and is negative where that is favourable. Heights are those of each molecule's top atom above the clean face's four highest heavy atoms. The hidden share and the widest opening (a circle's diameter) are of the molecules' van der Waals spheres, seen from straight above. The spacing is the mean distance to the nearest molecule's foot. Charges are Bader's, for each molecule's largest fragment. All but the energies are r²SCAN+rVV10's.", "in_order": [{"molecules": 0, "per_nm2": 0.0, "dipole_e_Å": 0.01, "work_function_eV": 4.94}, {"molecules": 1, "per_nm2": 0.7, "energy_of_adding_eV": {"r²SCAN+rVV10": -0.23, "rev-vdW-DF2": 0.1, "optB88-vdW": 0.03, "RPBE": 1.42}, "bonds_to_the_face": {"O–Cu": {"for_each_molecule": 1.0, "mean_Å": 2.08}, "C–Cu": {"for_each_molecule": 2.0, "mean_Å": 2.16}}, "heights_Å": [4.1], "spacing_Å": 13.1, "hidden_share": 0.26, "widest_opening_Å": 7.9, "charge_e": -0.44, "dipole_e_Å": 0.4, "work_function_eV": 4.47}, {"molecules": 2, "per_nm2": 1.3, "bonds_to_the_face": {"O–Cu": {"for_each_molecule": 1.0, "mean_Å": 2.08}, "C–Cu": {"for_each_molecule": 2.0, "mean_Å": 2.16}}, "heights_Å": [4.0, 4.0], "spacing_Å": 6.6, "hidden_share": 0.52, "widest_opening_Å": 7.9, "charge_e": -0.5, "dipole_e_Å": 0.64, "work_function_eV": 4.19}, {"molecules": 3, "per_nm2": 2.0, "bonds_to_the_face": {"O–Cu": {"for_each_molecule": 0.7, "mean_Å": 2.08}, "C–Cu": {"for_each_molecule": 1.3, "mean_Å": 2.05}}, "heights_Å": [3.2, 4.4, 6.4], "spacing_Å": 4.6, "hidden_share": 0.68, "widest_opening_Å": 5.2, "charge_e": -0.39, "dipole_e_Å": 0.8, "work_function_eV": 3.98}, {"molecules": 4, "per_nm2": 2.7, "bonds_to_the_face": {"C–Cu": {"for_each_molecule": 1.2, "mean_Å": 2.03}, "O–Cu": {"for_each_molecule": 0.8, "mean_Å": 2.03}}, "heights_Å": [3.2, 5.5, 6.1, 6.4], "spacing_Å": 4.7, "hidden_share": 0.84, "widest_opening_Å": 2.3, "charge_e": -0.42, "dipole_e_Å": 1.0, "work_function_eV": 3.72}, {"molecules": 5, "per_nm2": 3.4, "bonds_to_the_face": {"O–Cu": {"for_each_molecule": 0.8, "mean_Å": 2.08}, "C–Cu": {"for_each_molecule": 1.0, "mean_Å": 1.94}}, "heights_Å": [3.5, 5.7, 6.5, 6.5, 6.5], "spacing_Å": 3.8, "hidden_share": 0.94, "widest_opening_Å": 1.4, "charge_e": -0.39, "dipole_e_Å": 1.21, "work_function_eV": 3.46}, {"molecules": 6, "per_nm2": 4.0, "bonds_to_the_face": {"O–Cu": {"for_each_molecule": 1.0, "mean_Å": 2.07}, "C–Cu": {"for_each_molecule": 1.0, "mean_Å": 1.94}}, "heights_Å": [6.0, 6.0, 6.0, 6.5, 6.5, 6.5], "spacing_Å": 4.4, "hidden_share": 0.98, "widest_opening_Å": 0.5, "charge_e": -0.44, "dipole_e_Å": 1.35, "work_function_eV": 3.3}, {"molecules": 7, "per_nm2": 4.7, "is": "the full layer", "bonds_to_the_face": {"O–Cu": {"for_each_molecule": 1.1, "mean_Å": 2.08}, "C–Cu": {"for_each_molecule": 1.0, "mean_Å": 1.94}}, "heights_Å": [6.4, 6.5, 6.6, 6.6, 6.6, 6.7, 6.8], "spacing_Å": 3.6, "hidden_share": 0.99, "widest_opening_Å": 0.3, "charge_e": -0.43, "dipole_e_Å": 1.54, "work_function_eV": 3.07}, {"molecules": 8, "per_nm2": 5.4, "is": "one more than the full layer", "bonds_to_the_face": {"O–Cu": {"for_each_molecule": 1.2, "mean_Å": 2.08}, "C–Cu": {"for_each_molecule": 1.1, "mean_Å": 1.98}}, "heights_Å": [6.4, 6.6, 6.6, 6.6, 6.8, 6.9, 6.9, 7.0], "spacing_Å": 3.4, "hidden_share": 1.0, "widest_opening_Å": 0.1, "charge_e": -0.49, "dipole_e_Å": 1.68, "work_function_eV": 2.89}]}, "full_layer": {"criterion": "By our own criterion the layer is full once further molecules would each gain over 0.5 eV less than the first, on average. That is the least limit that we use.", "molecules": 7, "per_nm2": 4.7, "count_by_each_method_among_the_listed_coverages": {"r²SCAN+rVV10": 7, "rev-vdW-DF2": 7, "optB88-vdW": 7, "RPBE": 6}}, "values": [{"quantity": "the energy of adding the first molecule", "eV": {"r²SCAN+rVV10": -0.23, "rev-vdW-DF2": 0.1, "optB88-vdW": 0.03, "RPBE": 1.42}, "agreement": "The slab's 3 methods with dispersion disagree on the sign, and span 0.33 eV, or 143% of r²SCAN+rVV10's value. RPBE, without dispersion, has the opposite sign to r²SCAN+rVV10."}, {"quantity": "the mean energy of adding a molecule, up to the full layer", "eV": {"r²SCAN+rVV10": -0.37, "rev-vdW-DF2": -0.08, "optB88-vdW": -0.25, "RPBE": 1.44}, "agreement": "The slab's 3 methods with dispersion agree on the sign, and span 0.29 eV, or 78% of r²SCAN+rVV10's value. RPBE, without dispersion, has the opposite sign to r²SCAN+rVV10."}], "notes": ["On a 3×3 mesh of k-points, r²SCAN+rVV10 moves the first molecule's energy by -0.03 eV (13%).", "On a 3×3 mesh of k-points, r²SCAN+rVV10 moves the full layer's mean energy by -0.01 eV (3%)."], "structure": {"about": "The full layer as r²SCAN+rVV10 relaxed it, in Å, without the hydrogens on carbon. The vacuum lies along +z.", "cell_in_the_plane": [[13.08, 0.0], [-6.54, 11.33]], "molecules": ["O -3.02 6.27 14.10; C -1.94 5.62 14.03; C -1.27 5.34 15.32; C -1.95 5.60 16.52; C -1.34 5.38 17.74; C -0.04 4.88 17.78; C 0.63 4.60 16.60; C 0.02 4.82 15.38", "O 1.17 1.64 14.14; C 2.33 2.10 14.07; C 3.08 2.18 15.35; C 4.41 2.59 15.39; C 5.11 2.61 16.59; C 4.47 2.25 17.77; C 3.14 1.83 17.75; C 2.45 1.79 16.54", "O 2.89 9.48 14.02; C 3.17 8.25 14.00; C 3.50 7.66 15.31; C 3.75 8.52 16.38; C 3.95 8.02 17.65; C 3.91 6.65 17.87; C 3.70 5.78 16.80; C 3.49 6.28 15.52", "O 7.64 0.47 14.08; C 8.80 0.94 14.03; C 9.53 1.06 15.31; C 8.99 0.44 16.45; C 9.65 0.53 17.66; C 10.85 1.25 17.75; C 11.38 1.86 16.62; C 10.73 1.75 15.40", "O 6.29 6.86 13.89; C 6.93 5.76 13.97; C 7.30 5.34 15.33; C 8.08 4.20 15.55; C 8.44 3.84 16.84; C 8.01 4.61 17.93; C 7.24 5.75 17.71; C 6.89 6.12 16.43", "O -2.89 10.92 14.14; C -1.86 10.22 14.01; C -1.16 9.80 15.24; C -0.25 8.74 15.24; C 0.34 8.33 16.43; C 0.06 9.00 17.61; C -0.82 10.07 17.61; C -1.45 10.46 16.44", "O -1.02 -0.57 14.08; C 0.07 -1.19 14.00; C 0.71 -1.59 15.27; C 0.18 -1.13 16.48; C 0.81 -1.43 17.68; C 1.97 -2.19 17.68; C 2.49 -2.68 16.48; C 1.85 -2.38 15.29"], "atoms_of_the_face_that_they_are_bonded_to": "Cu -1.42 5.01 12.26; Cu 0.68 1.26 12.18; Cu 2.95 2.54 12.28; Cu 7.27 4.95 12.25; Cu -5.79 10.01 12.19; Cu 2.92 -0.01 12.21; Cu -1.42 9.95 12.16; Cu 7.18 -0.03 12.16; Cu 9.46 1.31 12.24; Cu -3.69 6.30 12.17; Cu 2.86 10.10 12.11; Cu 11.58 0.02 12.18; Cu 2.91 7.46 12.24; Cu 5.05 6.25 12.14; Cu 7.24 7.57 12.12"}, "notes_on_the_results": {"doubts": ["By r²SCAN+rVV10 this form wouldn't be taken up in 100 s at 100 Pa and then stay for a second, between 100 and 300 °C, so the layer may not form.", "At 200 °C, with the inhibitor at 100 Pa and what it gives off at 0.1 Pa, this layer's free energy is about 0.8 eV a cell above that of the clean face, by r²SCAN+rVV10 and a lone molecule's thermal terms. So it would fill only with more of the inhibitor, or less of that gas."]}, "run_times": ["search for a layer's packing with the learned potential PET-MAD and D3(BJ), 8 runs (121 to 212 atoms): 454 to 1,281 s each on 32 vCPUs (AMD EPYC, Intel Xeon).", "r²SCAN+rVV10 relaxation, with the learned potential PET-MAD choosing the steps, 3 runs (108 to 186 atoms): 101 to 814 s each on 16 vCPUs (AMD EPYC).", "r²SCAN+rVV10 single point, with a search for lower electronic states, 11 runs (108 to 212 atoms): 1,117 to 2,452 s each on 16 vCPUs (AMD EPYC, Intel Xeon).", "anneals by molecular dynamics, and relaxations with a learned potential, and not DFT, 8 runs (121 to 212 atoms): 133 to 218 s each on one shared H100.", "r²SCAN+rVV10 start of a relaxation, with the learned potential PET-MAD choosing the steps, 40 runs (121 to 212 atoms): 193 to 1,416 s each on 16 vCPUs (AMD EPYC, Intel Xeon).", "r²SCAN+rVV10 relaxation of a molecule in the DFT code, with the learned potential PET-MAD choosing the steps, 2 runs (2 to 14 atoms): 11 to 75 s each on 8 vCPUs (AMD EPYC, Intel Xeon).", "r²SCAN+rVV10 single point of a molecule in the DFT code, with a search for lower electronic states, 2 runs (2 to 14 atoms): 20 to 97 s each on 8 vCPUs (AMD EPYC).", "search for a layer's weakest molecule with the learned potential PET-MAD and D3(BJ) (199 atoms): 218 s on 16 vCPUs (AMD EPYC).", "rev-vdW-DF2 single point, with a search for lower electronic states, 10 runs (108 to 212 atoms): 680 to 1,011 s each on 16 vCPUs (AMD EPYC, Intel Xeon).", "optB88-vdW single point, with a search for lower electronic states, 10 runs (108 to 212 atoms): 463 to 1,228 s each on 16 vCPUs (AMD EPYC).", "RPBE single point, with a search for lower electronic states, 10 runs (108 to 212 atoms): 474 to 1,609 s each on 16 vCPUs (AMD EPYC, Intel Xeon).", "rev-vdW-DF2 single point of a molecule in the DFT code, with a search for lower electronic states, 2 runs (2 to 14 atoms): 18 to 40 s each on 8 vCPUs (AMD EPYC).", "optB88-vdW single point of a molecule in the DFT code, with a search for lower electronic states, 2 runs (2 to 14 atoms): 16 to 38 s each on 8 vCPUs (AMD EPYC).", "RPBE single point of a molecule in the DFT code, with a search for lower electronic states, 2 runs (2 to 14 atoms): 9 to 19 s each on 8 vCPUs (AMD EPYC).", "r²SCAN+rVV10 single point, with a search for lower electronic states, 3 runs (108 to 199 atoms): 913 to 1,114 s each on 32 vCPUs (AMD EPYC, Intel Xeon)."]}